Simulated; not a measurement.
{"series": "Core levels of the products of the adsorption of the chlorosilanes on bare α-Al₂O₃(0001)", "what_changes": "the number of Cl", "about": "These values are gathered from the members' own records, and the series may have further members that aren't given here. A pair of members is compared in the methods that have both. The methods disagree on it if two put it in opposite orders, each by more than any stated margin, and it's otherwise too close to tell if one is within that margin. Signs are counted likewise. A percentage is null where the mean size is within the margin. Agreement between methods doesn't show that they're right.", "quantities": [{"quantity": "Si 2p3/2 binding energy from the clean face's vacuum level, in eV", "methods_and_checks": ["Plane-wave PAW DFT in VASP 6.6.1, as the difference of total energies with and without a core hole, corrected on a surface for the hole's periodic images. Each functional takes the same structure, which r²SCAN+rVV10 in our DFT code relaxed, mostly from a learned potential's proposal. Each element's binding energies are tied to one measured line, so the functionals' agreement on their size shows little, and it's their changes between members that test them. The runs have a frozen core, and on our test molecules r²SCAN's 2p shifts of Al, Si, P and S were on average 6 to 7% larger than all-electron PySCF's, by up to 0.6 eV, and some metals' were off by as large a share or more. A small shift whose initial- and final-state parts nearly cancel can be off by a larger one. A member with unlike atoms of an element gives the sort that its note names. Unless the quantity names an element, that atom can be of another element from one member to the next, as the one that binds comes first. Outside metals each face has its own zero, its vacuum level, so a change of binding energy between faces includes that of their potentials, and spectra wouldn't show it as it stands. Members can differ in their site and coverage, and their own records have the known errors."], "members": [{"member": "SiH4", "note": "2p3/2 of Si in SiH3, bonded to 3 H, and to O of the surface; its sort is unchecked against measurements", "r²SCAN": 107.08, "HSE06": 107.13, "PBEsol": 106.96}, {"member": "SiH3Cl", "note": "2p3/2 of Si in SiH3, bonded to 3 H, and to O of the surface; its sort is unchecked against measurements", "r²SCAN": 106.45, "HSE06": 106.46, "PBEsol": 106.37}, {"member": "SiH2Cl2", "note": "2p3/2 of Si in SiH2, bonded to 2 H, and to 3 O of the surface; its sort is unchecked against measurements", "r²SCAN": 106.58, "HSE06": 106.61, "PBEsol": 106.43}, {"member": "SiHCl3", "note": "2p3/2 of Si in Cl2HSi, bonded to H and 2 Cl, and to O of the surface; its sort is unchecked against measurements", "r²SCAN": 108.48, "HSE06": 108.56, "PBEsol": 108.28}, {"member": "SiCl4", "note": "2p3/2 of Si in Cl3Si, bonded to 3 Cl, and to O of the surface; its sort is unchecked against measurements", "r²SCAN": 108.91, "HSE06": 108.97, "PBEsol": 108.69}], "agreement": {"margin": 0.1, "all methods": {"on_each_member's_sign": {"agree": 5, "disagree": 0}, "on_each_pair's_order": {"agree": 9, "disagree": 0, "too_close_to_tell": 1}}, "HSE06 against r²SCAN": {"on_each_member's_sign": {"agree": 5, "disagree": 0}, "on_each_pair's_order": {"agree": 10, "disagree": 0}, "mean_difference": 0.046, "mean_absolute_difference_as_percent_of_the_mean_size": 0.0, "mean_absolute_difference_in_changes_between_members_as_percent_of_their_mean_size": 2.5}, "PBEsol against r²SCAN": {"on_each_member's_sign": {"agree": 5, "disagree": 0}, "on_each_pair's_order": {"agree": 9, "disagree": 0, "too_close_to_tell": 1}, "mean_difference": -0.154, "mean_absolute_difference_as_percent_of_the_mean_size": 0.1, "mean_absolute_difference_in_changes_between_members_as_percent_of_their_mean_size": 5.3}}}, {"quantity": "shift of the named atom's line from the free molecule's, in eV", "methods_and_checks": ["Plane-wave PAW DFT in VASP 6.6.1, as the difference of total energies with and without a core hole, corrected on a surface for the hole's periodic images. Each functional takes the same structure, which r²SCAN+rVV10 in our DFT code relaxed, mostly from a learned potential's proposal. Each element's binding energies are tied to one measured line, so the functionals' agreement on their size shows little, and it's their changes between members that test them. The runs have a frozen core, and on our test molecules r²SCAN's 2p shifts of Al, Si, P and S were on average 6 to 7% larger than all-electron PySCF's, by up to 0.6 eV, and some metals' were off by as large a share or more. A small shift whose initial- and final-state parts nearly cancel can be off by a larger one. A member with unlike atoms of an element gives the sort that its note names. Unless the quantity names an element, that atom can be of another element from one member to the next, as the one that binds comes first. Outside metals each face has its own zero, its vacuum level, so a change of binding energy between faces includes that of their potentials, and spectra wouldn't show it as it stands. Members can differ in their site and coverage, and their own records have the known errors."], "members": [{"member": "SiH4", "note": "2p3/2 of Si in SiH3, bonded to 3 H, and to O of the surface; counted from free SiH4's Si bonded to 4 H; its sort is unchecked against measurements", "r²SCAN": -0.02, "HSE06": 0.03, "PBEsol": -0.14}, {"member": "SiH3Cl", "note": "2p3/2 of Si in SiH3, bonded to 3 H, and to O of the surface; counted from free SiH3Cl's Si bonded to 3 H and Cl; its sort is unchecked against measurements", "r²SCAN": -1.6, "HSE06": -1.6, "PBEsol": -1.63}, {"member": "SiH2Cl2", "note": "2p3/2 of Si in SiH2, bonded to 2 H, and to 3 O of the surface; counted from free SiH2Cl2's Si bonded to 2 H and 2 Cl; its sort is unchecked against measurements", "r²SCAN": -2.27, "HSE06": -2.27, "PBEsol": -2.3}, {"member": "SiHCl3", "note": "2p3/2 of Si in Cl2HSi, bonded to H and 2 Cl, and to O of the surface; counted from free SiHCl3's Si bonded to H and 3 Cl; its sort is unchecked against measurements", "r²SCAN": -1.07, "HSE06": -1.04, "PBEsol": -1.1}, {"member": "SiCl4", "note": "2p3/2 of Si in Cl3Si, bonded to 3 Cl, and to O of the surface; counted from free SiCl4's Si bonded to 4 Cl; its sort is unchecked against measurements", "r²SCAN": -1.29, "HSE06": -1.31, "PBEsol": -1.3}], "agreement": {"margin": 0.1, "all methods": {"on_each_member's_sign": {"agree": 4, "disagree": 0, "too_close_to_tell": 1}, "on_each_pair's_order": {"agree": 10, "disagree": 0}}, "HSE06 against r²SCAN": {"on_each_member's_sign": {"agree": 4, "disagree": 0, "too_close_to_tell": 1}, "on_each_pair's_order": {"agree": 10, "disagree": 0}, "mean_difference": 0.012, "mean_absolute_difference_as_percent_of_the_mean_size": 1.6, "mean_absolute_difference_in_changes_between_members_as_percent_of_their_mean_size": 3.4}, "PBEsol against r²SCAN": {"on_each_member's_sign": {"agree": 4, "disagree": 0, "too_close_to_tell": 1}, "on_each_pair's_order": {"agree": 10, "disagree": 0}, "mean_difference": -0.044, "mean_absolute_difference_as_percent_of_the_mean_size": 3.5, "mean_absolute_difference_in_changes_between_members_as_percent_of_their_mean_size": 4.4}}}, {"quantity": "shift from the substrate's own line, of a surface atom that the species has changed, in eV", "methods_and_checks": ["Plane-wave PAW DFT in VASP 6.6.1, as the difference of total energies with and without a core hole, corrected on a surface for the hole's periodic images. Each functional takes the same structure, which r²SCAN+rVV10 in our DFT code relaxed, mostly from a learned potential's proposal. Each element's binding energies are tied to one measured line, so the functionals' agreement on their size shows little, and it's their changes between members that test them. The runs have a frozen core, and on our test molecules r²SCAN's 2p shifts of Al, Si, P and S were on average 6 to 7% larger than all-electron PySCF's, by up to 0.6 eV, and some metals' were off by as large a share or more. A small shift whose initial- and final-state parts nearly cancel can be off by a larger one. A member with unlike atoms of an element gives the sort that its note names. Unless the quantity names an element, that atom can be of another element from one member to the next, as the one that binds comes first. Outside metals each face has its own zero, its vacuum level, so a change of binding energy between faces includes that of their potentials, and spectra wouldn't show it as it stands. Members can differ in their site and coverage, and their own records have the known errors."], "members": [{"member": "SiH4", "note": "1s of surface O bonded to 2 Al, and to Si of the species; its sort is unchecked against measurements", "r²SCAN": 1.9, "HSE06": 1.91, "PBEsol": 1.82}, {"member": "SiH3Cl", "note": "1s of surface O bonded to 3 Al, and to Si of the species; its sort is unchecked against measurements", "r²SCAN": 1.93, "HSE06": 1.93, "PBEsol": 1.85}, {"member": "SiH2Cl2", "note": "1s of surface O bonded to 2 Al, and to Si of the species; its sort is unchecked against measurements", "r²SCAN": 1.24, "HSE06": 1.24, "PBEsol": 1.17}, {"member": "SiHCl3", "note": "1s of surface O bonded to Al, and to Si of the species; its sort is unchecked against measurements", "r²SCAN": 1.48, "HSE06": 1.5, "PBEsol": 1.38}, {"member": "SiCl4", "note": "1s of surface O bonded to 2 Al, and to Si of the species; its sort is unchecked against measurements", "r²SCAN": 2.16, "HSE06": 2.17, "PBEsol": 2.05}], "agreement": {"margin": 0.1, "all methods": {"on_each_member's_sign": {"agree": 5, "disagree": 0}, "on_each_pair's_order": {"agree": 9, "disagree": 0, "too_close_to_tell": 1}}, "HSE06 against r²SCAN": {"on_each_member's_sign": {"agree": 5, "disagree": 0}, "on_each_pair's_order": {"agree": 9, "disagree": 0, "too_close_to_tell": 1}, "mean_difference": 0.008, "mean_absolute_difference_as_percent_of_the_mean_size": 0.5, "mean_absolute_difference_in_changes_between_members_as_percent_of_their_mean_size": 2.2}, "PBEsol against r²SCAN": {"on_each_member's_sign": {"agree": 5, "disagree": 0}, "on_each_pair's_order": {"agree": 9, "disagree": 0, "too_close_to_tell": 1}, "mean_difference": -0.088, "mean_absolute_difference_as_percent_of_the_mean_size": 5.1, "mean_absolute_difference_in_changes_between_members_as_percent_of_their_mean_size": 4.4}}}, {"quantity": "Cl 2p3/2 binding energy from the clean face's vacuum level, in eV", "methods_and_checks": ["Plane-wave PAW DFT in VASP 6.6.1, as the difference of total energies with and without a core hole, corrected on a surface for the hole's periodic images. Each functional takes the same structure, which r²SCAN+rVV10 in our DFT code relaxed, mostly from a learned potential's proposal. Each element's binding energies are tied to one measured line, so the functionals' agreement on their size shows little, and it's their changes between members that test them. The runs have a frozen core, and on our test molecules r²SCAN's 2p shifts of Al, Si, P and S were on average 6 to 7% larger than all-electron PySCF's, by up to 0.6 eV, and some metals' were off by as large a share or more. A small shift whose initial- and final-state parts nearly cancel can be off by a larger one. A member with unlike atoms of an element gives the sort that its note names. Unless the quantity names an element, that atom can be of another element from one member to the next, as the one that binds comes first. Outside metals each face has its own zero, its vacuum level, so a change of binding energy between faces includes that of their potentials, and spectra wouldn't show it as it stands. Members can differ in their site and coverage, and their own records have the known errors."], "members": [{"member": "SiH3Cl", "note": "2p3/2 of Cl, bonded to Al of the surface; its sort is unchecked against measurements", "r²SCAN": 202.88, "HSE06": 202.85, "PBEsol": 202.97}, {"member": "SiH2Cl2", "note": "2p3/2 of Cl, bonded to Al of the surface; the mean of 1 at 202.83 and 1 at 203.40 in r²SCAN; its sort is unchecked against measurements", "r²SCAN": 203.12, "HSE06": 203.08, "PBEsol": 203.2}, {"member": "SiHCl3", "note": "2p3/2 of Cl in Cl2HSi, bonded to Si, and to Al of the surface; its sort is unchecked against measurements", "r²SCAN": 205.94, "HSE06": 205.92, "PBEsol": 205.86}, {"member": "SiCl4", "note": "2p3/2 of Cl in Cl3Si, bonded to Si, and to Al of the surface; its sort is unchecked against measurements", "r²SCAN": 205.86, "HSE06": 205.85, "PBEsol": 205.82}], "agreement": {"margin": 0.1, "all methods": {"on_each_member's_sign": {"agree": 4, "disagree": 0}, "on_each_pair's_order": {"agree": 5, "disagree": 0, "too_close_to_tell": 1}}, "HSE06 against r²SCAN": {"on_each_member's_sign": {"agree": 4, "disagree": 0}, "on_each_pair's_order": {"agree": 5, "disagree": 0, "too_close_to_tell": 1}, "mean_difference": -0.025, "mean_absolute_difference_as_percent_of_the_mean_size": 0.0, "mean_absolute_difference_in_changes_between_members_as_percent_of_their_mean_size": 0.8}, "PBEsol against r²SCAN": {"on_each_member's_sign": {"agree": 4, "disagree": 0}, "on_each_pair's_order": {"agree": 5, "disagree": 0, "too_close_to_tell": 1}, "mean_difference": 0.0125, "mean_absolute_difference_as_percent_of_the_mean_size": 0.0, "mean_absolute_difference_in_changes_between_members_as_percent_of_their_mean_size": 5.3}}}]}